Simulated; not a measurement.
{"formula": "Ca2Ir2O7", "space_group": "Fd-3m", "property": "electric field gradients and quadrupole couplings", "method": {"name": "r²SCAN", "program": "dft", "known_error": "These runs use the DFT code's usual PAW data, as the ground state did."}, "notes": ["The gradients are for atoms at rest. Vzz is the tensor's principal value of largest size. A coupling is the size of eQVzz/h, for the isotope's tabulated quadrupole moment Q (Stone, IAEA, INDC(NDS)-0833, 2021). A site's number counts its element's sites in the structure's order.", "Spin–orbit coupling is left out, which can move the gradients at and beside Ir. In our tests it moved some heavy elements' by next to nothing, and Bi's in Bi₂Se₃ by over half.", "The remaining notes are on the crystal's structure and ground state.", "Without a U, r²SCAN can turn an insulating oxide or halide with moments into a metal.", "r²SCAN can give a metal moments that are too large, or that the real one lacks, and can choose the wrong order."], "caution": "Some of these results are doubtful; see the notes after them.", "values": {"sites": {"Ca": {"Vzz_1e21_V_per_m2": -8.99, "asymmetry": 0.0, "isotope": "43Ca", "quadrupole_coupling_size_MHz": 8.87, "highest_NQR_line_MHz": 1.9}, "Ir": {"Vzz_1e21_V_per_m2": -20.5, "asymmetry": 0.0, "Vzz_axis": "along ⟨111⟩", "isotope": "191Ir", "quadrupole_coupling_size_MHz": 405, "highest_NQR_line_MHz": 203}, "O1": {"Vzz_1e21_V_per_m2": -0.01}, "O2": {"Vzz_1e21_V_per_m2": 8.97, "asymmetry": 0.01, "isotope": "17O", "quadrupole_coupling_size_MHz": 5.56, "highest_NQR_line_MHz": 1.67}}}, "structure": {"origin_choice": 2, "cell": {"a": 10.189}, "sites": [["Ca", "16c", 0, 0, 0], ["Ir", "16d", 0.5, 0.5, 0.5], ["O", "8a", 0.125, 0.125, 0.125], ["O", "48f", 0.4279, 0.125, 0.125]], "relaxed_in": "r²SCAN", "starting_structure": "a calculated one from the Alexandria database"}, "ground_state": {"method": "r²SCAN", "program": "dft", "energy_above_hull_meV_per_atom": 0, "magnetic_order": "ferromagnetic"}, "notes_on_the_results": {"notes": ["Among the atoms of Ir, Vzz lies along 4 different directions.", "By Löwdin's projections in the DFT code, Ir's d orbitals hold 6.80 electrons, and dxy + dx²−y² − (dxz + dyz)/2 − dz² is −0.28, with z along the axis of Vzz. These counts move charge from anions to cations, so they compare only between sites with like neighbours, and to about 0.03 electron. A positive imbalance makes Vzz more positive, but uneven p orbitals, which aren't counted, often outweigh it.", "The gradient at Ir is less sure than the known error says.", "At Ca, O1 and O2, a coarser mesh of k-points may change the gradient by up to a quarter, or by 0.04 × 10²¹ V/m² where it is small.", "At O1 the asymmetry comes out as 0.00, and 17O's coupling and highest NQR line as 0.0032 and 0.001 MHz. Only Vzz is given as a value, and it shows only that the gradient is near zero, since in a metal so small a one may be mostly the k-mesh's noise.", "The gradients are those of the magnetic state, whose order, uneven filling of the orbitals or slight distortion can give a site a gradient or an asymmetry that the structure's symmetry forbids. Where it makes a site's atoms differ, the largest is given. Vzz runs from −20.5 to −19.9 at Ir. An NQR line leaves out the hyperfine field of that order, which would split it.", "The remaining notes are on the crystal's structure and ground state.", "The moments vanish in a run with spin–orbit coupling, so the magnetic order that is given may exist only without it."]}, "run_times": {"this_property": ["r²SCAN single point with electric field gradients (22 atoms, 9×9×9 k-mesh, spin-polarised): 3.6 min on 16 vCPUs (Intel Xeon).", "r²SCAN single point with electric field gradients on a coarser k-mesh as a check (22 atoms, 7×7×7 k-mesh, spin-polarised): 2.6 min on 4 vCPUs (Intel Xeon).", "r²SCAN single point (22 atoms, 7×7×7 k-mesh, spin-polarised): 37 s on 16 vCPUs (AMD EPYC).", "Together these used 78 vCPU-minutes."]}}